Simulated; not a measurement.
{"step": "MoI4* → MoI3* + I*", "covered_by": "O*, 12 in the cell, or 10.7 a nm²", "face": "Mo(110)", "about": "Part of a network of reactions for the thermal atomic layer deposition of Mo on itself. The slab was cut from the crystal at rev-vdW-DF2's lattice (a = 3.149 Å), and is 6.7 Å thick, with its lowest 50% of atoms held. In rev-vdW-DF2's tests of this slab with Cl, CO and an adatom, a finer k-mesh than the energies' moved an energy of adsorption by up to 0.03 eV (1.5%), a wider cell (where the site was the same) by 0.02 eV (0.8%), and more held layers by 0.02 eV (0.9%), where the percentages are of those energies' mean size. ", "method": "Plane-wave PAW DFT in our DFT code. rev-vdW-DF2 made the structures and vibrations, from starts that learned potentials proposed, and r²SCAN+rVV10, optB88-vdW and RPBE are single points on those structures. optB88-vdW is close kin to rev-vdW-DF2, so their agreement shows little. RPBE has no dispersion, so it binds large fragments too weakly, to the slab and to each other. A star marks what is adsorbed. Energies are electronic, with no zero-point energy unless they say so. PET-MAD ran with D3 dispersion. The slab is Mo64, with its lowest 32 atoms held, in a cell of 1.12 nm² by 25 Å, with a dipole correction. Its k-mesh is 2×2 shifted for structures and 3×3 for energies, which are extrapolated from a Gaussian smearing of 0.2 eV. Each energy had a search for lower electronic states. rev-vdW-DF2's also tested for a magnet, and the other methods have spin only where it found one. In a bond or a structure the slab's atoms are marked (s) and the layer's (l), and z is from the slab's highest atom under the layer alone. Atoms count as bonded within 1.22 times the sum of their covalent radii plus 0.1 Å, and hollows of different stacking aren't told apart. Wavenumbers are with the slab held still, so by the reduced mass the stretch of a bond to one of its atoms is too low, by up to about half where that atom is much the lighter. The layer is held still too, so the stretch of a heavy atom's bond to one of its light atoms can be several times too low. The layer's copies are spectators, and whatever the equation names is added to them. Every structure has that same count, which stay whole on the slab but are arranged anew, and its energy is taken against the layer alone, as its own search arranged it, which needn't be the lowest way. What is added can squeeze the spectators into the rest of a small cell, which can cost more than on a wide face at this coverage. Only a metal atom that is added, bare or in a complex, may bond to spectators, and not if one of its ligands is their like. Any other bond to one counts as another species, and so as another step. Whether such a layer would form, or last at a process's temperature, isn't tested here. Each reactant and product is at its lowest found, in a cell of its own with the whole layer. But MoI4* was sought by landing the free molecule, so a lower form may lie behind a barrier. A path may pass through such a form, and the values still count from the given one.", "the_layer_alone_in_rev-vdW-DF2": {"copies_by_their_bonds": {"O to 3 Mo": 11, "O to 4 Mo": 1}}, "search": "The learned potential PET-MAD began 18 scans and 40 guesses with the bonds half made, tried tops in 64 further arrangements of the spectators, and refined the lowest. DFT tried 3 of its lowest paths, and a lower one may exist. Moves between sites, of the spectators too, are taken to be faster than the step.", "known_errors": ["Against 15 barriers of small molecules on Ru, Rh, Ir and NiAl, derived from measurements (three are those of functionals that match molecular beams, one of them RPBE), the mean absolute error was 0.41 eV (46% of the mean size) in rev-vdW-DF2, 0.50 (55%) in r²SCAN+rVV10, 0.35 (39%) in optB88-vdW and 0.16 (18%) in RPBE. On average rev-vdW-DF2 put the 7 from the gas 0.56 eV (77%) too low, the 5 splittings on the surface 0.29 eV (31%) too low and the 3 recombinations 0.28 eV (22%) too high. In rev-vdW-DF2, 29 differences between them of over 0.2 eV (0.87 on average) were 58% off, and 86% had the right sign. So rev-vdW-DF2 missed our pass mark (0.2 eV and 25%, with differences under 50% off and 85% right in sign). RPBE met it. Trends between faces are barely tested. No measured case had a halogen, a precursor or a large ligand, or was on Mo or a silicide.", "In all 26 whole reactions that were checked against tabulated enthalpies (of metal halides, carbonyls and RuO₄), all four methods put the way from the gaseous precursor to the film too far uphill, by a mean 1.6 to 1.9 eV a molecule (47% to 57% of the mean size). Their spread doesn't show this error, and how it's shared among the steps is unknown.", "That check is of clean faces. Among spectators only two values were checked, water's binding among O on Ru and CO's barrier to burning among O on Rh (with 0.44 of a layer, against the measured 0.5), and the mean absolute error was 0.18 eV (20% of the mean size) in rev-vdW-DF2, 0.33 (37%) in r²SCAN+rVV10, 0.18 (21%) in optB88-vdW and 0.27 (30%) in RPBE. These are too few for a pass.", "A lower arrangement may exist. A fragment that is no step's reactant has seldom had such a start.", "Of 161 random states and tops on covered faces, a search twice as long from another seed found one lower by over 0.1 eV for 29 (18%), by 1.12 eV at most, and only a higher one for 25. It found one for 1 of the 2 that had none.", "In 14 random cases with no spin in the narrower cells, VASP's r²SCAN+rVV10 gave the saddles' heights over their two ends within 0.008 eV of this program's on average (1.0% of their mean size), and 0.04 eV at worst."], "outcome": "The top is a saddle that was converged on DFT's forces, with a negative curvature along its mode. DFT relaxations from its two sides gave the structures before and after it. Those could stop at 0.05 eV/Å, so either may be a shelf and no true minimum.", "top_above_the_reactants_eV": {"covered": {"rev-vdW-DF2": 0.92, "r²SCAN+rVV10": 0.99, "optB88-vdW": 0.85, "RPBE": 0.93, "range": "0.14 eV, 15% of their mean size (0.14 eV without RPBE)"}}, "top_above_the_free_molecule_eV": {"covered": {"r²SCAN+rVV10": -2.59, "optB88-vdW": -2.42, "RPBE": 0.27, "signs": "differ, but only by RPBE's"}}, "entrance": "PET-MAD pressed the molecule through the layer onto the slab and lifted it off in several ways, and DFT relaxed only the highest point of the lowest one or two, with the height of its centre held and springs that keep its bonds from stretching far, which can raise it. A point whose layer then moved by over 0.8 Å is passed over, so the easiest way in may be lower. It lay 4.5 Å from the slab, and at -0.48 eV against the free molecule in rev-vdW-DF2. So no clear barrier over the gas was seen, but the potential may hide one further in. The layer moved by up to 0.3 Å in that relaxation, so a point further in may lie higher.", "rates": {"about": "By transition-state theory, at kT/h over the highest in free energy of the top and the two sides, with no tunnelling, diffusion or count of equivalent paths. Where two fragments meet, a constant is per site, and is to be multiplied by both coverages. The adsorbate's atoms vibrate harmonically on a rigid slab, with imaginary modes and those under 50 cm⁻¹ raised to that, which understates the entropy of what is loosely bound. They leave out the layer's own vibrations and the entropy of its arrangements. The products apart have no energy here, so no rise to them is counted.", "°C": [200, 300, 400], "forward": {"rev-vdW-DF2_zero_point_change_to_the_top_eV": -0.01, "rev-vdW-DF2_prefactor_over_the_top_at_300_°C_per_s": "4.9e+12", "log10_rate_constant_per_s": {"rev-vdW-DF2": [3.0, 4.7, 5.9], "r²SCAN+rVV10": [2.3, 4.1, 5.4], "optB88-vdW": [3.7, 5.3, 6.4], "RPBE": [2.9, 4.6, 5.8], "range": [1.4, 1.2, 1.0], "range_without_RPBE": [1.4, 1.2, 1.0]}}, "from_the_gas": {"about": "Of an ideal gas that is trapped at every collision, and then either leaves or takes this step, on 15 sites a nm². It assumes a free way to where the path begins, which may be a ready hole in the layer, so the real chance may be orders of magnitude lower.", "collisions_per_site_and_s_at_10_Pa": [3300.0, 3000.0, 2800.0], "log10_chance_per_collision_if_the_way_in_is_free": {"rev-vdW-DF2": [0.0, 0.0, 0.0], "r²SCAN+rVV10": [0.0, 0.0, 0.0], "optB88-vdW": [0.0, 0.0, 0.0], "RPBE": [-10.5, -9.8, -9.3], "range": [10.5, 9.8, 9.3], "range_without_RPBE": [0.0, 0.0, 0.0]}}}, "in_rev-vdW-DF2": {"apart": {"MoI4*": "Mo to 4 Mo; I to 3 Mo (×2); I to 2 Mo", "I*": "I to 3 Mo"}, "along_the_path": {"before": {"eV_against_the_top_on_the_structures_mesh": -0.86, "parting_Mo1–I3_Å": 2.71, "bonded": "Mo to 4 Mo; I to 3 Mo (×2); I to 2 Mo"}, "top": {"eV_against_the_top_on_the_structures_mesh": 0.0, "parting_Mo1–I3_Å": 3.66, "bonded": "Mo to 3 Mo; I to 2 Mo (×2); I to 3 Mo; Mo to a spectator's O (×2)"}, "after": {"eV_against_the_top_on_the_structures_mesh": -0.01, "parting_Mo1–I3_Å": 3.82, "bonded": "Mo to 3 Mo; I to 2 Mo (×2); I to 3 Mo; Mo to a spectator's O (×2)"}}, "at_the_top": {"bonds_to_the_slab_Å": {"Mo1–Mo(s)": [2.63, 2.64, 3.44], "I2–Mo(s)": [3.03, 3.21], "I3–Mo(s)": [2.79, 2.94, 3.02], "I4–Mo(s)": [3.09, 3.09]}, "own_bonds_Å": {"Mo1–I2": 2.77, "Mo1–I4": 2.73, "Mo1–I5": 2.69}, "bader_charge_e": 0.19, "bader_charges_e": {"Mo1": 1.05, "I2": -0.19, "I3": -0.2, "I4": -0.18, "I5": -0.3}, "work_function_eV": {"the_layer_alone": 5.94, "with_it": 5.49}, "wavenumbers_cm-1": "21 33 51 55 71 75 82 87 92 102 123 125 166 209 224", "to_the_nearest_spectators_Å": ["Mo1–O(l) 2.02", "Mo1–O(l) 2.50", "I3–O(l) 2.93"], "structure_Å": "Mo1 0.00 0.00 2.14; I2 -2.63 0.72 2.63; I3 -0.60 3.60 2.28; I4 2.52 0.94 2.60; I5 0.04 -1.52 4.36; Mo(s) -0.47 -2.52 -0.15; Mo(s) -1.42 0.11 -0.08; Mo(s) 1.31 0.15 -0.13; Mo(s) -4.13 0.06 -0.13; Mo(s) -2.15 2.71 -0.15; Mo(s) -0.38 5.33 -0.08; Mo(s) 0.59 2.67 -0.06; Mo(s) 4.03 0.17 0.02; O(l) 0.91 -1.50 1.14; O(l) -1.66 -1.57 1.13; O(l) 2.05 3.65 1.03"}}, "doubts": ["Some of these results are doubtful; see the notes after them."], "notes_on_the_results": {"doubts": ["On PET-MAD 15 of 56 starts of MoI4* broke up, so it may split where it reaches the slab, as most of those starts put it in a ready hole in the layer. Its state is only the lowest that stayed whole.", "On a rigid slab the saddle has no imaginary mode, so its lowest one is left out of the rates."]}, "run_times": ["a search for a fragment's layers with the learned potential PET-MAD (89 atoms): 1,288 s on 16 vCPUs (AMD EPYC).", "anneals by molecular dynamics, and relaxations with a learned potential, and not DFT (76 atoms): 125 s on one shared H100.", "relaxations with a learned potential, and not DFT (76 atoms): 2 s on one shared H100.", "rev-vdW-DF2 relaxation of a slab in our DFT code, 5 runs (76 atoms): 40 to 62 s each on 16 vCPUs (AMD EPYC).", "rev-vdW-DF2 single point on a slab in our DFT code, with a search for lower electronic states, 4 runs (76 to 81 atoms): 20 to 936 s each on 16 vCPUs (AMD EPYC, Intel Xeon).", "a search for a fragment's poses with the learned potential PET-MAD (69 atoms): 410 s on 16 vCPUs (AMD EPYC).", "a search for a fragment's poses among spectators with the learned potential PET-MAD (81 atoms): 540 s on 16 vCPUs (AMD EPYC).", "a search for a step's saddles with the learned potential PET-MAD (81 atoms): 1,385 s on 16 vCPUs (AMD EPYC).", "rev-vdW-DF2 search for a saddle and its ends in our DFT code, with the learned potential PET-MAD choosing the steps (81 atoms): 1,432 s on 16 vCPUs (AMD EPYC).", "r²SCAN+rVV10 single point on a slab in our DFT code, with a search for lower electronic states, 2 runs (76 to 81 atoms): 150 to 325 s each on 16 vCPUs (AMD EPYC, Intel Xeon).", "optB88-vdW single point on a slab in our DFT code, with a search for lower electronic states, 2 runs (76 to 81 atoms): 67 to 68 s each on 16 vCPUs (AMD EPYC).", "RPBE single point on a slab in our DFT code, with a search for lower electronic states, 2 runs (76 to 81 atoms): 35 to 151 s each on 16 vCPUs (AMD EPYC, Intel Xeon).", "rev-vdW-DF2 force constants of an adsorbate by finite differences in our DFT code (81 atoms): 799 s on 16 vCPUs (Intel Xeon)."]}